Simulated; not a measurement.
{"material": "amorphous Y₀.₆Al₀.₄O₀.₉₁N₀.₃₉ on Si", "family": "amorphous insulators on silicon, germanium and other cubic channels", "design": {"channel": "Si", "host": "Y", "guest": "Al", "share": 0.4, "nitrogen": 0.3}, "what": "one periodic stack of amorphous Y₀.₆Al₀.₄O₀.₉₁N₀.₃₉ and Si(001), with two interfaces", "formula": "Al21Y32N25O58Si88", "method": "A stack is periodic, with two abrupt interfaces on Si(001), and has no native oxide, interlayer, hydrogen or fixed charge. The insulator has just enough extra anions to take the electrons of the faces' cut bonds. The insulator was melted and quenched between the faces by the learned potential PET-MAD, with every mass set to 25 u, under restraints that keep the channel whole, its back bonds free of anions, the anions apart and the film unpolarised. Then r²SCAN relaxed it for up to about eight steps at one k-point, with the channel's inner planes held, and lined up the two sides by the potentials at their atoms. The insulator's edges are medians over 6 cells of the glass alone, which PET-MAD quenched and r²SCAN relaxed. They are from PBE0 with 1/ε∞ of exact exchange, in one snapshot of PET-MAD's zero-point and 300 K vibrations. The channel's edges are HSE06's at r²SCAN's lattice, with the valence edge raised as spin–orbit coupling raises r²SCAN's. The code is our DFT code, but for the channel's lattice and spin–orbit shift and the glass's ε∞, which are VASP's.", "check_against_measurements": {"summary": "This method failed its check, against internal photoemission from one group on 12 channels and photoemission from seven groups on silicon. Between channels, a change in the insulator's conduction edge over the channel's valence edge was 0.68 eV off (root mean square), where 0.5 was allowed and predicting no change gives 0.70. A change of insulator was 0.69 eV off for electrons, against 0.64, and 0.87 for holes, against 0.92. Without silica, both were about twice as far off as predicting no change. Against internal photoemission, the conduction edges of insulators other than silica lay 0.5 eV too low on silicon, on average, and 0.5 eV too high on germanium. Barriers for holes were 0.7 eV too high on average, and Al₂O₃'s and HfO₂'s on silicon 0.9 to 2.3 eV too high. Nine of the alloy channels weren't compared, SiGe among them. The channel's gap, which the barrier for electrons subtracts, is unchecked, as are the density, the permittivity and the bonds.", "properties": {}}, "caveats": ["The potential feels no long-range field, and it sets where the ions near the interface end up, and so the interface's dipole. Melting eight pairs again in r²SCAN moved their mean barriers by up to 0.7 eV, and the standard errors leave that out.", "A stack has a gap if r²SCAN gives it over 0.3 eV at its one k-point. The others are averaged in, and the mean is unsound if they are the majority.", "By our own rule, a cell is partly crystallised if its cations' strongest Bragg peak is over half a perfect crystal's. Glassy ones have 0.15 to 0.4 of it, and some lie between.", "The hybrid's gaps of these glasses can miss those of real films by about 2 eV either way. Silica's is 9.9 eV against a measured 8.9 (Afanas'ev and Stesmans, 2000)."], "against_photoemission": "This very pair wasn't compared. In the check's Y₂O₃ on Si, the insulator's conduction edge over the channel's valence edge is 0.13 eV below the median of 2 series of measurements (whose values span 0.4 eV), and the barrier for holes is 0.14 eV below the median of 2 series of measurements (whose values span 0.8 eV). Nitrogen moves the valence edge, and this design may miss by another amount.", "this_stack": {"electron_barrier_ev": 1.842, "hole_barrier_ev": 1.336, "r2scan_gap_at_one_k_point_ev": 0.089}, "mean_of_all_stacks": {"electron_barrier_ev": 1.433, "hole_barrier_ev": 1.738, "percent_with_a_gap": 60.0}, "partly_crystallised": false, "strongest_bragg_peak_of_the_cations": 0.171, "mean_atom_of_the_channel_faces": {"bonds_to_insulator_anions": 1.75, "bonds_to_insulator_cations": 0.0, "bonds_along_the_face": 0.25, "share_with_under_four_bonds": 0.0}, "largest_force_left_ev_angstrom": 0.086, "quench_ps": 13.8, "structure_from_learned_potential": {"lattice_angstrom": [[10.88, 0.0, 0.0], [0.0, 10.88, 0.0], [0.0, 0.0, 32.118]], "sites_fractional": [["Si", 0.0203, 0.0233, 0.4241], ["Si", 0.2268, 0.2195, 0.4342], ["Si", 0.0219, 0.5214, 0.429], ["Si", 0.2419, 0.7339, 0.4232], ["Si", 0.5656, 0.0511, 0.4265], ["Si", 0.7031, 0.2229, 0.4138], ["Si", 0.5097, 0.5194, 0.4266], ["Si", 0.7343, 0.7075, 0.4265], ["Si", 0.1331, 0.3724, 0.3863], ["Si", 0.3781, 0.1209, 0.3885], ["Si", 0.1312, 0.881, 0.3823], ["Si", 0.3776, 0.6264, 0.3798], ["Si", 0.6079, 0.3794, 0.378], ["Si", 0.8718, 0.1222, 0.3806], ["Si", 0.6327, 0.8725, 0.387], ["Si", 0.8798, 0.6183, 0.3804], ["Si", 0.0027, 0.2533, 0.3411], ["Si", 0.2572, 0.0029, 0.3404], ["Si", 0.0015, 0.7528, 0.34], ["Si", 0.2501, 0.4978, 0.3399], ["Si", 0.4895, 0.2448, 0.3391], ["Si", 0.7483, 0.9944, 0.3395], ["Si", 0.5037, 0.7563, 0.3404], ["Si", 0.7492, 0.4975, 0.3387], ["Si", 0.125, 0.125, 0.2964], ["Si", 0.375, 0.375, 0.2964], ["Si", 0.125, 0.625, 0.2964], ["Si", 0.375, 0.875, 0.2964], ["Si", 0.625, 0.125, 0.2964], ["Si", 0.875, 0.375, 0.2964], ["Si", 0.625, 0.625, 0.2964], ["Si", 0.875, 0.875, 0.2964], ["Si", 0.0, 0.0, 0.2541], ["Si", 0.25, 0.25, 0.2541], ["Si", 0.0, 0.5, 0.2541], ["Si", 0.25, 0.75, 0.2541], ["Si", 0.5, 0.0, 0.2541], ["Si", 0.75, 0.25, 0.2541], ["Si", 0.5, 0.5, 0.2541], ["Si", 0.75, 0.75, 0.2541], ["Si", 0.125, 0.375, 0.2117], ["Si", 0.375, 0.125, 0.2117], ["Si", 0.125, 0.875, 0.2117], ["Si", 0.375, 0.625, 0.2117], ["Si", 0.625, 0.375, 0.2117], ["Si", 0.875, 0.125, 0.2117], ["Si", 0.625, 0.875, 0.2117], ["Si", 0.875, 0.625, 0.2117], ["Si", 0.0, 0.25, 0.1694], ["Si", 0.25, 0.0, 0.1694], ["Si", 0.0, 0.75, 0.1694], ["Si", 0.25, 0.5, 0.1694], ["Si", 0.5, 0.25, 0.1694], ["Si", 0.75, 0.0, 0.1694], ["Si", 0.5, 0.75, 0.1694], ["Si", 0.75, 0.5, 0.1694], ["Si", 0.125, 0.125, 0.127], ["Si", 0.375, 0.375, 0.127], ["Si", 0.125, 0.625, 0.127], ["Si", 0.375, 0.875, 0.127], ["Si", 0.625, 0.125, 0.127], ["Si", 0.875, 0.375, 0.127], ["Si", 0.625, 0.625, 0.127], ["Si", 0.875, 0.875, 0.127], ["Si", 0.9965, 0.0007, 0.0808], ["Si", 0.2534, 0.2472, 0.0846], ["Si", 0.0024, 0.494, 0.0875], ["Si", 0.2487, 0.752, 0.0857], ["Si", 0.506, 0.9951, 0.0842], ["Si", 0.7523, 0.2468, 0.0818], ["Si", 0.5044, 0.4928, 0.0819], ["Si", 0.752, 0.7478, 0.0836], ["Si", 0.1262, 0.3744, 0.0447], ["Si", 0.3803, 0.1211, 0.0433], ["Si", 0.1229, 0.8672, 0.0398], ["Si", 0.3672, 0.6211, 0.0443], ["Si", 0.6262, 0.3621, 0.0361], ["Si", 0.8749, 0.1276, 0.0348], ["Si", 0.6301, 0.872, 0.0391], ["Si", 0.875, 0.609, 0.0452], ["Si", 0.0066, 0.2704, 0.9942], ["Si", 0.2824, 0.9695, 0.0023], ["Si", 0.0322, 0.6936, 0.0054], ["Si", 0.1995, 0.5414, 0.0045], ["Si", 0.4999, 0.2213, 0.9906], ["Si", 0.7166, 0.0265, 0.9908], ["Si", 0.4793, 0.7532, 0.0015], ["Si", 0.7887, 0.4623, 0.9963], ["Y", 0.6293, 0.8965, 0.6847], ["N", 0.099, 0.2331, 0.951], ["O", 0.9635, 0.379, 0.7767], ["Y", 0.3849, 0.4416, 0.8344], ["O", 0.5189, 0.0606, 0.6448], ["N", 0.0862, 0.1535, 0.4424], ["O", 0.2348, 0.2603, 0.7995], ["Al", 0.1941, 0.0227, 0.5752], ["N", 0.7355, 0.5825, 0.7825], ["Y", 0.1301, 0.7191, 0.7489], ["O", 0.7898, 0.0457, 0.8695], ["Y", 0.724, 0.7341, 0.9359], ["Al", 0.4235, 0.3335, 0.502], ["O", 0.0092, 0.2424, 0.8511], ["O", 0.5866, 0.0529, 0.4771], ["N", 0.274, 0.8795, 0.5875], ["Al", 0.9222, 0.2415, 0.804], ["N", 0.9592, 0.4834, 0.4763], ["O", 0.5263, 0.686, 0.9596], ["Y", 0.1506, 0.3966, 0.7557], ["N", 0.1306, 0.6322, 0.4415], ["Al", 0.6714, 0.1708, 0.5045], ["Y", 0.7143, 0.5106, 0.6043], ["O", 0.8235, 0.866, 0.6558], ["O", 0.7569, 0.2484, 0.8137], ["O", 0.2816, 0.1628, 0.5708], ["Y", 0.7292, 0.4767, 0.8458], ["N", 0.0424, 0.9373, 0.7106], ["Al", 0.6459, 0.9664, 0.8601], ["Y", 0.5978, 0.2208, 0.7597], ["O", 0.0928, 0.2421, 0.7089], ["O", 0.2392, 0.9118, 0.7874], ["Y", 0.9966, 0.4898, 0.5531], ["N", 0.1167, 0.6573, 0.54], ["O", 0.5481, 0.396, 0.8694], ["O", 0.1038, 0.0762, 0.6215], ["Al", 0.1734, 0.2484, 0.8507], ["Y", 0.1868, 0.8971, 0.8534], ["Al", 0.2504, 0.3331, 0.9387], ["Y", 0.9383, 0.2744, 0.4775], ["Al", 0.9073, 0.8367, 0.7032], ["O", 0.9016, 0.8553, 0.5386], ["O", 0.841, 0.4557, 0.6658], ["N", 0.3294, 0.6199, 0.6023], ["Y", 0.191, 0.2399, 0.6501], ["Al", 0.4445, 0.0988, 0.6925], ["N", 0.8301, 0.1308, 0.5242], ["Al", 0.7592, 0.3067, 0.6646], ["Y", 0.1634, 0.0689, 0.7518], ["O", 0.5336, 0.7525, 0.7229], ["Al", 0.0477, 0.6163, 0.8363], ["N", 0.5934, 0.1057, 0.9717], ["N", 0.6204, 0.3413, 0.6338], ["O", 0.9755, 0.9433, 0.4652], ["N", 0.4538, 0.4744, 0.4738], ["O", 0.3681, 0.8982, 0.8742], ["Y", 0.0282, 0.5537, 0.6561], ["Y", 0.1882, 0.9137, 0.6613], ["Al", 0.0147, 0.774, 0.9115], ["O", 0.9462, 0.678, 0.7143], ["N", 0.9047, 0.3772, 0.9767], ["O", 0.6492, 0.6237, 0.8851], ["O", 0.6188, 0.8644, 0.819], ["Y", 0.8403, 0.4726, 0.7361], ["N", 0.2887, 0.2511, 0.4811], ["Y", 0.4884, 0.7379, 0.8668], ["N", 0.0435, 0.9485, 0.9093], ["Y", 0.3966, 0.6706, 0.6717], ["N", 0.6392, 0.5939, 0.4407], ["O", 0.8051, 0.7468, 0.468], ["O", 0.0918, 0.7437, 0.6304], ["Y", 0.9457, 0.1868, 0.5816], ["O", 0.5073, 0.3902, 0.7834], ["Al", 0.4907, 0.371, 0.6686], ["O", 0.9986, 0.7481, 0.8061], ["O", 0.0643, 0.0448, 0.543], ["Y", 0.4685, 0.7552, 0.5768], ["Y", 0.7988, 0.7749, 0.7933], ["Al", 0.2268, 0.5563, 0.9028], ["O", 0.5982, 0.8863, 0.9044], ["O", 0.8932, 0.6085, 0.6013], ["O", 0.1653, 0.5424, 0.7082], ["O", 0.9659, 0.7152, 0.9596], ["O", 0.72, 0.5345, 0.9585], ["O", 0.1568, 0.5584, 0.7986], ["Y", 0.9165, 0.7986, 0.6007], ["Y", 0.4417, 0.05, 0.9145], ["O", 0.9307, 0.5223, 0.8597], ["Y", 0.6613, 0.4867, 0.5043], ["O", 0.7297, 0.2755, 0.4628], ["O", 0.5405, 0.7693, 0.6363], ["O", 0.4347, 0.6575, 0.8054], ["O", 0.8604, 0.1939, 0.6434], ["Al", 0.9298, 0.9975, 0.5158], ["N", 0.758, 0.2731, 0.721], ["N", 0.1316, 0.6878, 0.8823], ["O", 0.3857, 0.866, 0.9888], ["O", 0.7792, 0.3157, 0.893], ["O", 0.4593, 0.2564, 0.7051], ["O", 0.4886, 0.5108, 0.6939], ["O", 0.0563, 0.2955, 0.5344], ["N", 0.1172, 0.4121, 0.6128], ["O", 0.8043, 0.4177, 0.5529], ["O", 0.2613, 0.0266, 0.9559], ["Al", 0.2785, 0.458, 0.5972], ["O", 0.6039, 0.6071, 0.5562], ["O", 0.7973, 0.954, 0.9548], ["O", 0.5705, 0.1129, 0.8625], ["N", 0.2154, 0.3849, 0.8824], ["O", 0.3146, 0.7578, 0.4672], ["O", 0.2226, 0.1126, 0.8785], ["O", 0.3842, 0.5776, 0.8897], ["O", 0.367, 0.3482, 0.6301], ["Al", 0.8764, 0.9615, 0.9059], ["Y", 0.9127, 0.1264, 0.7085], ["Y", 0.9662, 0.3707, 0.9049], ["Al", 0.1978, 0.7256, 0.5855], ["Al", 0.1355, 0.0818, 0.9257], ["Y", 0.546, 0.572, 0.7574], ["O", 0.2821, 0.0773, 0.6899], ["N", 0.2298, 0.4956, 0.9561], ["Al", 0.2148, 0.2606, 0.5322], ["Y", 0.9895, 0.7393, 0.488], ["O", 0.2827, 0.7939, 0.7082], ["Y", 0.2658, 0.5813, 0.4958], ["Y", 0.4988, 0.2097, 0.595], ["O", 0.9779, 0.1184, 0.7747], ["O", 0.8609, 0.8024, 0.8898], ["N", 0.5252, 0.0231, 0.7351], ["O", 0.3045, 0.4016, 0.5439], ["Al", 0.7132, 0.1981, 0.8645], ["N", 0.4121, 0.2782, 0.9506], ["Y", 0.5279, 0.4794, 0.9291], ["O", 0.7855, 0.8827, 0.7364], ["N", 0.5577, 0.2735, 0.5304], ["Y", 0.4416, 0.8671, 0.7686]]}, "structure_after_r2scan": {"lattice_angstrom": [[10.88, 0.0, 0.0], [0.0, 10.88, 0.0], [0.0, 0.0, 32.118]], "sites_fractional": [["Si", 0.0173, 0.0248, 0.4251], ["Si", 0.2248, 0.2233, 0.4349], ["Si", 0.0234, 0.5241, 0.4312], ["Si", 0.2408, 0.7363, 0.4239], ["Si", 0.5679, 0.0564, 0.4256], ["Si", 0.705, 0.2263, 0.4133], ["Si", 0.505, 0.5217, 0.4266], ["Si", 0.734, 0.7069, 0.4265], ["Si", 0.1297, 0.3755, 0.3847], ["Si", 0.3781, 0.1251, 0.3874], ["Si", 0.1294, 0.8826, 0.3832], ["Si", 0.3742, 0.6285, 0.3796], ["Si", 0.6085, 0.3828, 0.3781], ["Si", 0.872, 0.1242, 0.3807], ["Si", 0.6323, 0.8742, 0.3859], ["Si", 0.883, 0.6178, 0.3797], ["Si", 0.0017, 0.253, 0.3406], ["Si", 0.2559, 0.0034, 0.3407], ["Si", 0.0032, 0.7535, 0.34], ["Si", 0.2499, 0.499, 0.3395], ["Si", 0.4921, 0.2472, 0.3388], ["Si", 0.7493, 0.9962, 0.3392], ["Si", 0.5034, 0.7551, 0.3405], ["Si", 0.7496, 0.4987, 0.3388], ["Si", 0.125, 0.125, 0.2964], ["Si", 0.375, 0.375, 0.2964], ["Si", 0.125, 0.625, 0.2964], ["Si", 0.375, 0.875, 0.2964], ["Si", 0.625, 0.125, 0.2964], ["Si", 0.875, 0.375, 0.2964], ["Si", 0.625, 0.625, 0.2964], ["Si", 0.875, 0.875, 0.2964], ["Si", 0.0, 0.0, 0.2541], ["Si", 0.25, 0.25, 0.2541], ["Si", 0.0, 0.5, 0.2541], ["Si", 0.25, 0.75, 0.2541], ["Si", 0.5, 0.0, 0.2541], ["Si", 0.75, 0.25, 0.2541], ["Si", 0.5, 0.5, 0.2541], ["Si", 0.75, 0.75, 0.2541], ["Si", 0.125, 0.375, 0.2117], ["Si", 0.375, 0.125, 0.2117], ["Si", 0.125, 0.875, 0.2117], ["Si", 0.375, 0.625, 0.2117], ["Si", 0.625, 0.375, 0.2117], ["Si", 0.875, 0.125, 0.2117], ["Si", 0.625, 0.875, 0.2117], ["Si", 0.875, 0.625, 0.2117], ["Si", 0.0, 0.25, 0.1694], ["Si", 0.25, 0.0, 0.1694], ["Si", 0.0, 0.75, 0.1694], ["Si", 0.25, 0.5, 0.1694], ["Si", 0.5, 0.25, 0.1694], ["Si", 0.75, 0.0, 0.1694], ["Si", 0.5, 0.75, 0.1694], ["Si", 0.75, 0.5, 0.1694], ["Si", 0.125, 0.125, 0.127], ["Si", 0.375, 0.375, 0.127], ["Si", 0.125, 0.625, 0.127], ["Si", 0.375, 0.875, 0.127], ["Si", 0.625, 0.125, 0.127], ["Si", 0.875, 0.375, 0.127], ["Si", 0.625, 0.625, 0.127], ["Si", 0.875, 0.875, 0.127], ["Si", 0.9964, 0.0027, 0.0812], ["Si", 0.2522, 0.2491, 0.0849], ["Si", 0.9999, 0.4947, 0.0874], ["Si", 0.2482, 0.7535, 0.0855], ["Si", 0.5047, 0.9985, 0.0843], ["Si", 0.7507, 0.249, 0.0816], ["Si", 0.5011, 0.497, 0.0822], ["Si", 0.7495, 0.7506, 0.0838], ["Si", 0.1262, 0.3771, 0.0452], ["Si", 0.3799, 0.1258, 0.0436], ["Si", 0.1226, 0.8715, 0.04], ["Si", 0.366, 0.6235, 0.0435], ["Si", 0.6224, 0.3679, 0.0373], ["Si", 0.8748, 0.1299, 0.0353], ["Si", 0.6287, 0.8769, 0.0395], ["Si", 0.8733, 0.6136, 0.046], ["Si", 0.006, 0.2758, 0.9945], ["Si", 0.2816, 0.9747, 0.0025], ["Si", 0.0304, 0.6993, 0.0062], ["Si", 0.1953, 0.546, 0.0048], ["Si", 0.4974, 0.2302, 0.9902], ["Si", 0.7142, 0.0319, 0.9917], ["Si", 0.4781, 0.7593, 0.0017], ["Si", 0.7863, 0.47, 0.9972], ["Y", 0.6256, 0.9086, 0.6841], ["N", 0.0965, 0.2407, 0.9512], ["O", 0.9559, 0.3868, 0.7787], ["Y", 0.3821, 0.4585, 0.8346], ["O", 0.5112, 0.0712, 0.6447], ["N", 0.0878, 0.153, 0.4425], ["O", 0.2192, 0.254, 0.7987], ["Al", 0.1932, 0.0277, 0.5759], ["N", 0.7295, 0.5911, 0.7817], ["Y", 0.1226, 0.7281, 0.749], ["O", 0.7876, 0.0583, 0.8711], ["Y", 0.7219, 0.7438, 0.9366], ["Al", 0.421, 0.3415, 0.5021], ["O", 0.0046, 0.252, 0.853], ["O", 0.588, 0.0601, 0.4758], ["N", 0.2733, 0.8852, 0.588], ["Al", 0.9164, 0.2495, 0.8062], ["N", 0.9584, 0.4833, 0.4768], ["O", 0.5255, 0.6936, 0.9596], ["Y", 0.1435, 0.4043, 0.7584], ["N", 0.1309, 0.6345, 0.4422], ["Al", 0.6701, 0.1785, 0.5046], ["Y", 0.7123, 0.5212, 0.6049], ["O", 0.8206, 0.8714, 0.6533], ["O", 0.7515, 0.2605, 0.8151], ["O", 0.2823, 0.1642, 0.5677], ["Y", 0.73, 0.4894, 0.8454], ["N", 0.0379, 0.9477, 0.7099], ["Al", 0.6459, 0.9772, 0.8605], ["Y", 0.5881, 0.2328, 0.7604], ["O", 0.0844, 0.2509, 0.7111], ["O", 0.2317, 0.9195, 0.7877], ["Y", 0.995, 0.4943, 0.5547], ["N", 0.1131, 0.665, 0.5411], ["O", 0.5475, 0.4092, 0.8676], ["O", 0.1094, 0.0894, 0.6222], ["Al", 0.1694, 0.2551, 0.8515], ["Y", 0.1841, 0.9069, 0.8539], ["Al", 0.2475, 0.3423, 0.9382], ["Y", 0.9387, 0.2757, 0.479], ["Al", 0.9034, 0.8483, 0.7011], ["O", 0.8833, 0.8543, 0.5375], ["O", 0.8361, 0.4641, 0.6659], ["N", 0.3303, 0.6267, 0.6009], ["Y", 0.1858, 0.2522, 0.6534], ["Al", 0.4393, 0.1099, 0.6929], ["N", 0.8255, 0.1365, 0.5254], ["Al", 0.7555, 0.3147, 0.665], ["Y", 0.1576, 0.0822, 0.7538], ["O", 0.531, 0.7636, 0.722], ["Al", 0.0442, 0.6271, 0.8368], ["N", 0.5924, 0.1145, 0.9734], ["N", 0.6188, 0.3489, 0.633], ["O", 0.9697, 0.9492, 0.4666], ["N", 0.45, 0.4826, 0.4741], ["O", 0.3663, 0.9074, 0.8731], ["Y", 0.0211, 0.5638, 0.6571], ["Y", 0.1873, 0.9252, 0.6629], ["Al", 0.0127, 0.7836, 0.9121], ["O", 0.9384, 0.6917, 0.7141], ["N", 0.9018, 0.3825, 0.9793], ["O", 0.6483, 0.6333, 0.8857], ["O", 0.6207, 0.8751, 0.8192], ["Y", 0.8354, 0.4786, 0.7366], ["N", 0.2851, 0.2628, 0.4806], ["Y", 0.4888, 0.7483, 0.8664], ["N", 0.0412, 0.9573, 0.9104], ["Y", 0.3974, 0.6837, 0.671], ["N", 0.6362, 0.5955, 0.4378], ["O", 0.8035, 0.7429, 0.4681], ["O", 0.0937, 0.7503, 0.6316], ["Y", 0.9453, 0.1871, 0.584], ["O", 0.4891, 0.4014, 0.781], ["Al", 0.4891, 0.3802, 0.6679], ["O", 0.9903, 0.7537, 0.8054], ["O", 0.0507, 0.0335, 0.5481], ["Y", 0.4688, 0.7621, 0.5762], ["Y", 0.7937, 0.7858, 0.7899], ["Al", 0.2237, 0.567, 0.9027], ["O", 0.5949, 0.8966, 0.9045], ["O", 0.8922, 0.6175, 0.6015], ["O", 0.1496, 0.5478, 0.7105], ["O", 0.9666, 0.7211, 0.9601], ["O", 0.7197, 0.5432, 0.9595], ["O", 0.1546, 0.568, 0.7998], ["Y", 0.9217, 0.808, 0.5997], ["Y", 0.4388, 0.0541, 0.9142], ["O", 0.9294, 0.532, 0.8607], ["Y", 0.6596, 0.4919, 0.5051], ["O", 0.7327, 0.2777, 0.462], ["O", 0.5406, 0.7798, 0.6354], ["O", 0.4336, 0.6686, 0.8052], ["O", 0.8598, 0.2019, 0.6452], ["Al", 0.9183, 0.9986, 0.5175], ["N", 0.7488, 0.2836, 0.7216], ["N", 0.1294, 0.6993, 0.882], ["O", 0.3843, 0.8715, 0.9884], ["O", 0.7751, 0.329, 0.8946], ["O", 0.4548, 0.2675, 0.7045], ["O", 0.4868, 0.5223, 0.6918], ["O", 0.0544, 0.2953, 0.5356], ["N", 0.1149, 0.4225, 0.6134], ["O", 0.8006, 0.429, 0.5528], ["O", 0.2596, 0.034, 0.9565], ["Al", 0.2767, 0.465, 0.598], ["O", 0.6005, 0.6128, 0.5557], ["O", 0.7929, 0.9603, 0.9553], ["O", 0.5677, 0.1228, 0.8637], ["N", 0.2162, 0.394, 0.8815], ["O", 0.3153, 0.762, 0.4672], ["O", 0.2206, 0.1212, 0.8796], ["O", 0.3822, 0.5896, 0.8906], ["O", 0.364, 0.3554, 0.63], ["Al", 0.8743, 0.9707, 0.9067], ["Y", 0.9033, 0.1313, 0.7114], ["Y", 0.963, 0.3819, 0.906], ["Al", 0.1981, 0.7324, 0.5867], ["Al", 0.1338, 0.0894, 0.9266], ["Y", 0.5407, 0.5812, 0.7565], ["O", 0.2771, 0.0894, 0.6918], ["N", 0.2153, 0.5033, 0.9552], ["Al", 0.2138, 0.268, 0.5325], ["Y", 0.9876, 0.746, 0.4894], ["O", 0.2804, 0.801, 0.7093], ["Y", 0.2665, 0.5897, 0.4983], ["Y", 0.4953, 0.2182, 0.595], ["O", 0.9676, 0.1252, 0.7765], ["O", 0.8591, 0.8122, 0.8908], ["N", 0.5193, 0.0335, 0.7354], ["O", 0.3022, 0.4083, 0.5443], ["Al", 0.7085, 0.2108, 0.8661], ["N", 0.4101, 0.2911, 0.9513], ["Y", 0.5313, 0.4891, 0.9282], ["O", 0.7832, 0.9018, 0.7338], ["N", 0.5564, 0.2818, 0.5292], ["Y", 0.4332, 0.8763, 0.7675]]}, "definitions": "The barrier for holes is the channel's valence edge less the insulator's, and that for electrons is the insulator's conduction edge less the channel's. By our own rule, the glass's valence edge passes over one filled level for every 20 anions, which in oxides usually puts it 0.2 to 0.7 eV under the highest, and with nitrogen can put it further. Its conduction edge passes over up to as many empty levels that are spread over fewer than ten atoms.", "run_times": ["r²SCAN and HSE06 on the channel's crystal in our DFT code (8 atoms): 26 s on 16 vCPUs (Intel Xeon).", "melt, quench and vibrations of the glass with PET-MAD, 6 runs (115 atoms): 888 to 2,512 s each on 4 vCPUs (AMD EPYC, Intel Xeon).", "r²SCAN relaxation of the glass in our DFT code, 6 runs (115 atoms): 103 to 400 s each on 16 vCPUs (AMD EPYC, Intel Xeon).", "levels of the glass in our DFT code, once with HSE06 and twice with dielectric-dependent PBE0, 6 runs (115 atoms): 204 to 385 s each on 16 vCPUs (AMD EPYC, Intel Xeon).", "melt and quench of the insulator on the channel with PET-MAD, 10 runs (224 atoms): 1,008 to 1,258 s each on 16 vCPUs (AMD EPYC).", "r²SCAN relaxation of the stack in our DFT code, 10 runs (224 atoms): 82 to 234 s each on 16 vCPUs (AMD EPYC, Intel Xeon)."]}